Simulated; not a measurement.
{"formula": "V7Cr", "space_group": "I4/mmm", "property": "surface energy and work function", "of": {"face": "(1 0 1)", "terminations": ["V, with V at 0.50 Å, V at 0.98 Å, V at 1.46 Å, V at 1.96 Å, V at 2.48 Å and Cr at 2.96 Å beneath it as cut", "V, with Cr at 0.48 Å beneath it as cut"]}, "method": {"name": "r²SCAN on a slab", "program": "dft"}, "notes": ["The cut breaks 56.9 V–V (2.54 to 3.04 Å) and 19.0 V–Cr (2.54 to 2.98 Å) bonds per nm², for the two new faces together.", "The slab's two sides differ, so its energy and stress are their means, and any pair of numbers is in the order of the terminations.", "The slab is bare and stoichiometric. A learned potential (PET-OMat) chose its cut and starting positions, from which r²SCAN relaxed it, with its middle held.", "The remaining notes are on the crystal's structure and ground state.", "r²SCAN puts the magnetic metals Cr, Fe and Co too low in energy beside many of their compounds, so one that has been made can seem unstable, most of all where that element is among its competing phases."], "caution": "Some of these results are doubtful; see the notes after them.", "values": {"mean_surface_energy_J_per_m2": null, "work_function_eV": null}, "structure": {"cell": {"a": 4.186, "c": 11.874}, "sites": [["V", "2a", 0, 0, 0], ["V", "4e", 0, 0, 0.2489], ["V", "8g", 0, 0.5, 0.1218], ["Cr", "2b", 0, 0, 0.5]], "relaxed_in": "r²SCAN", "starting_structure": "a calculated one from the Alexandria database", "slab": {"atoms": 24, "thickness_A": 11.8, "surface_cell": {"a": 4.19, "b": 6.63, "gamma": 108.4}}}, "ground_state": {"method": "r²SCAN", "program": "dft", "energy_above_hull_meV_per_atom": 17, "magnetic_order": "antiferromagnetic", "kind_of_order_is_decided_in_this_method": false}, "notes_on_the_results": {"notes": ["Those differ slightly, which adds to the error of any difference between the runs, and can by itself fail a check.", "The slab, or the cell that it's set against, may not have kept the crystal's state of spins and orbitals. So its figures are unreliable, and none is given as a value.", "The remaining notes are on the crystal's structure and ground state.", "The magnetic order is undecided, since the lowest states are too close to rank with confidence. DFT often gives a metal weak moments that the real one lacks, so this one's may not be real."], "on_the_method": {"known_error": "None applies, since it gives no value."}}, "run_times": {"this_property": ["The learned potential PET-OMat, first guess at the structure, which DFT may not use (8 atoms): 8 s on 4 vCPUs (Intel Xeon).", "The learned potential PET-OMat, screening and relaxations of candidate slabs, 4 runs (at most 96 atoms): from 25 s (1 face) to 1.9 min (14 faces) on 16 vCPUs (AMD EPYC), summing to 3.7 min.", "r²SCAN relaxation in a fixed cell, 2 runs (spin-polarised, cell with vacuum): 63 s (16 atoms, 81 k-points, 6 steps) and 46 min (48 atoms, 30 k-points, 19 steps) on 16 vCPUs (Intel Xeon).", "r²SCAN single point, 8 runs (spin-polarised): from 51 s (16 atoms, 169 k-points, cell with vacuum) to 11 min (48 atoms, 63 k-points, cell with vacuum) on 16 vCPUs (Intel Xeon), summing to 31 min.", "r²SCAN relaxation in a fixed cell, with its SCF unconverged, 2 runs (spin-polarised, cell with vacuum): 14 min (24 atoms, 81 k-points) and 20 min (32 atoms, 49 k-points) on 16 vCPUs (Intel Xeon).", "r²SCAN relaxation in a fixed cell, 2 runs (spin-polarised, cell with vacuum): 64 min (24 atoms, 81 k-points, 6 steps) and 89 min (32 atoms, 49 k-points, 7 steps) on 32 vCPUs (Intel Xeon).", "Together these used 112 vCPU-hours.", "These runs were for 4 cuts of its faces together."]}}